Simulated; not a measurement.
{"formula": "CuScZrS4", "space_group": "Imma", "property": "infrared spectrum", "method": {"name": "r²SCAN, from the harmonic vibrations at Γ and the Born charges", "program": "dft", "known_error": "In our tests of r²SCAN on 200 measured infrared and Raman lines of 41 crystals, half of the frequencies were within 1.6% and nine in ten within 7%, soft ones worst, but no intensity was compared with a measurement."}, "notes": ["By symmetry, the optical modes are 5Ag + 2B1g + 4B2g + 4B3g, seen in Raman spectra alone; 8B1u + 6B2u + 6B3u, seen in infrared spectra alone; and 4Au, seen in neither.", "Only a few kinds of bond are examined in naming a mode's motion, so it may also stretch others.", "The lines are at their harmonic, transverse frequencies. Stability away from Γ wasn't calculated. Intensities are areas, averaged over directions and for a mole of the formula as it's written. A relative one has the largest as 100, and is null where symmetry forbids the line. Brackets give the direction of the field that is absorbed. Only the main shares of the kinetic energy are given.", "The remaining notes are on the crystal's structure and ground state.", "r²SCAN puts Cu's and Ag's filled d levels too high, so such a compound's gap is typically 0.6 to 1.1 eV too narrow, and can close."], "caution": "Some of these results are doubtful; see the notes after them.", "structure": {"cell": {"a": 7.38, "b": 7.361, "c": 10.428}, "sites": [["Cu", "4e", 0, 0.25, 0.6207], ["Sc", "4a", 0, 0, 0], ["Zr", "4c", 0.25, 0.25, 0.25], ["S", "8h", 0, 0.0054, 0.2487], ["S", "8i", 0.2435, 0.25, 0.0048]], "relaxed_in": "r²SCAN", "starting_structure": "a calculated one from the Alexandria database"}, "values": {"infrared_active_lines": 20, "strongest_line_cm-1": null}, "ground_state": {"method": "r²SCAN", "program": "dft", "energy_above_hull_meV_per_atom": 0, "magnetic_order": "none"}, "notes_on_the_results": {"notes": ["In r²SCAN the gap is only 0.08 eV, under our limit of 0.1 eV, below which the response to a field may not be converged. So the spectrum's numbers are only as calculated, and none but the number of lines counts as a value.", "The second strongest line, at 222 cm⁻¹, is 85% as strong as the strongest, so a small error could make them change places.", "The Born charges, as means over directions and each element's atoms, are 0.89 for Cu, 3.74 for Sc, 5.91 for Zr and −2.63 for S. A line's dipole needn't follow from the mean Born charges, since their principal values run from 2.71 to 5.10 for Sc and from −3.23 to −2.14 for S."]}, "run_times": {"this_property": ["r²SCAN DFPT Γ-point phonons, permittivity and Born charges with their ground state (14 atoms, 5×5×5 k-mesh, 10×10×10 k-mesh for the density and further k-points of its own for the field's response): 4.3 min on 16 vCPUs (Intel Xeon)."]}}